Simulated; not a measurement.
{"formula": "SnGe3Te4", "space_group": "Pmn2_1", "property": "Mössbauer parameters", "of": {"nucleus": "119Sn"}, "method": {"name": "r²SCAN+rVV10", "program": "dft", "known_error": "In our tests its isomer shifts missed 27 measured ones by 0.12 mm/s on average, and its splittings were typically a quarter off, and too large for tin(II)."}, "notes": ["The parameters are for atoms at rest. Velocities are for the γ ray of 23.87 keV. The splitting has the sign of eQVzz, for the excited level's tabulated quadrupole moment Q of −132 mb (Stone, IAEA, INDC(NDS)-0833, 2021).", "The isomer shift is against CaSnO₃ or SnO₂, from the density at the nucleus by a straight line that is fitted to the measured shifts of 27 sites. How well it ranks similar crystals hasn't been tested.", "Spin–orbit coupling is left out, which can move the gradients at and beside Sn and Te. In our tests it moved some heavy elements' by next to nothing, and Bi's in Bi₂Se₃ by over half.", "Where the asymmetry is near 1, the signs and Vzz's axis say little.", "The remaining notes are on the crystal's structure and ground state.", "Without spin–orbit coupling, a narrow gap in r²SCAN+rVV10 of a compound of Sb, Te, Hg or Tl can be too wide as well as too narrow."], "values": {"sites": {"Sn": {"isomer_shift_mm_per_s": 3.36, "quadrupole_splitting_mm_per_s": 0.22, "Vzz_1e21_V_per_m2": -2.36, "asymmetry": 0.84, "Vzz_axis": "towards a neighbouring Te"}}}, "structure": {"cell": {"a": 12.126, "b": 6.128, "c": 6.145}, "sites": [["Sn", "2a", 0, 0.2387, 0], ["Ge", "2a", 0, 0.7777, 0.4872], ["Ge", "4b", 0.2495, 0.2838, 0.4846], ["Te", "2a", 0, 0.2435, 0.5167], ["Te", "2a", 0, 0.7458, 0.033], ["Te", "4b", 0.2435, 0.7411, 0.5326]], "relaxed_in": "r²SCAN+rVV10", "starting_structure": "a calculated one from the Alexandria database"}, "ground_state": {"method": "r²SCAN+rVV10", "program": "dft", "energy_above_hull_meV_per_atom": 41, "magnetic_order": "none"}, "notes_on_the_results": {"notes": ["By Löwdin's projections, Sn's valence shell holds 1.83 s and 2.05 p electrons, of which the p orbital along the axis of Vzz holds 0.69 electrons, and the two across it 0.68 each on average. These counts move charge from anions to cations, so they compare only between sites with like neighbours, and to about 0.03 electron. In our tests an imbalance of under 0.2 electron followed the gradient poorly. In a few test crystals an s electron was worth about +3.6 mm/s of shift, and a p electron −0.4."]}, "run_times": {"this_property": ["r²SCAN+rVV10 single point with electric field gradients (16 atoms, 100 k-points): 15 s on 16 vCPUs (AMD EPYC).", "r²SCAN+rVV10 single point (16 atoms, 100 k-points): 20 s on 16 vCPUs (AMD EPYC).", "Together these used 9.3 vCPU-minutes."]}}